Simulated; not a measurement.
{"formula": "Sr2PdAuAs2", "space_group": "P-6m2", "property": "electron–phonon coupling and superconductivity", "method": {"name": "Harmonic phonons and their coupling to the electrons by linear response in r²SCAN, without spin–orbit coupling, and then the isotropic Eliashberg equations, with an assumed μ* of 0.13, the conventional value (arXiv:cond-mat/9604124), which we take at the phonons' root mean square energy", "program": "dft", "known_error": "In our tests on 39 superconductors it gave 0.3 to 5.5 times the measured transition temperature, and typically 1.3 times, on 20 its λ was typically 1.5 times the value inferred from experiment, and a few metals that hardly superconduct, or don't, got transitions of up to 12 K."}, "notes": ["The mesh of phonons stands for a supercell 13 Å wide. The electrons' smearing of 0.4 eV, with which the phonons were calculated, can hide a weak charge-density wave. For the sums over the Fermi surface, the phonons and their coupling were interpolated onto a much denser mesh.", "With an eighth of the points on the mesh for the Fermi surface, λ comes out within 1%. The full mesh's density of states is within 3% of the converged one. The phonons' own mesh wasn't refined. At q = (0.5, 0, 0) and q = (0.5, 0, 0.5) in the reciprocal axes of the cell that is given, where a distortion would double the primitive cell, the phonons are merely interpolated, so an instability there could be missed.", "Spin–orbit coupling is left out, which may matter with Au.", "A transition temperature of zero means that none was found down to 0.1 K."], "structure": {"cell": {"a": 4.375, "c": 8.783}, "sites": [["Sr", "2g", 0, 0, 0.2415], ["Pd", "1c", "1/3", "2/3", 0], ["Au", "1f", "2/3", "1/3", 0.5], ["As", "1d", "1/3", "2/3", 0.5], ["As", "1e", "2/3", "1/3", 0]], "relaxed_in": "r²SCAN", "starting_structure": "a calculated one from the Open Quantum Materials Database"}, "values": {"electron_phonon_coupling_lambda": 0.24, "lambda_by_the_element_that_moves": {"Sr": 0.06, "Pd": 0.06, "Au": 0.03, "As": 0.09}, "three_lowest_branches_share_of_lambda_percent": 26, "most_strongly_coupled_share_of_the_zone_that_gives_half_of_lambda_percent": 32, "superconducting_temperature_K": 0.0, "superconducting_temperature_at_other_mu_star_K": {"0.10": 0, "0.16": 0}, "superconducting_temperature_anisotropic_K": 0.0, "sommerfeld_coefficient_with_phonon_enhancement_mJ_per_K2_per_mol_of_formula_units": 3.3, "states_of_both_spins_at_fermi_level_per_eV_per_atom": 0.19, "plasma_energy_eV": 3.6, "root_mean_square_fermi_speed_1e6_m_per_s": 0.79, "coupling_weighted_logarithmic_mean_phonon_energy_meV": 12, "coupling_weighted_root_mean_square_phonon_energy_meV": 16, "lambda_times_mean_square_phonon_energy_meV2": 58, "phonon_energy_below_which_half_of_lambda_lies_meV": 12, "highest_phonon_energy_meV": 28}, "ground_state": {"method": "r²SCAN", "program": "dft", "energy_above_hull_meV_per_atom": 0, "magnetic_order": "none"}, "run_times": {"this_property": ["r²SCAN single point, 2 runs (6 atoms): 10 s (81 k-points) and 23 s (726 k-points) on 4 vCPUs (Intel Xeon).", "r²SCAN relaxation (6 atoms, 405 k-points, 2 steps): 20 s on 4 vCPUs (Intel Xeon).", "r²SCAN DFPT electron–phonon coupling with its ground state, Boltzmann resistivity and Eliashberg equations (6 atoms, 486 k-points, 18-point q-mesh, 9,216-point fine k- and q-mesh): 7.4 min on 60 vCPUs (Intel Xeon).", "Together these used 7.4 vCPU-hours."]}}